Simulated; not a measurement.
{"material": "amorphous SiO₂/largely crystalline HfO₂ with an oxide layer of 75% La and 25% Mg", "family": "dipole layers between amorphous silica and largely crystalline hafnia", "design": {"dopant": "La", "codopant": "Mg", "share": 25}, "added_cations_1e14_per_cm2": {"La": 5.44, "Mg": 1.81}, "method": "Learned potentials made this structure. NEP89 quenched the two films, and PET-MAD relaxed them, and then, with every mass set to 25 u, melted the middle of the stack at 5000 K, held it at 3200 K for 4.5 ps, cooled it to 1400 K in 9 ps and then to 100 K, and relaxed it. r²SCAN at 500 eV (PAW, Γ point, dipole correction) then relaxed it for up to 12 steps, towards 0.12 eV/Å. Atoms tagged 0 stayed where the potentials put them, and those tagged 2 moved as one body. The undoped stacks' and crystalline oxides' values were calculated beforehand in the DFT code, with the same PAW files. A threshold shift is the vacuum step of a blank, which is the same stack with a layer of HfO₂, less this stack's.", "check_against_measurements": "This method missed its check: for six elements, differences between mean shifts were 0.32 V off, where 0.25 was allowed and predicting no change gives 0.44. That supports a large change's direction, and not its size. The other quantities are unchecked.", "limits": "There is no silicon channel, gate metal or fixed charge, and the layer was put at the interface by hand. The potentials have no explicit long-range electrostatics. PET-MAD's energies favour large dipoles more than r²SCAN's do, so it probably exaggerates differences between layers. The slab's free faces can set its gap. The melt's height is fixed by an assumed volume for each oxide, which the added thickness mostly repeats.", "note": "This is one small glass. Its step scatters from glass to glass by 0.6 to 1.2 V, depending on the layer, so only the mean of many is a prediction. A state's shares are as the DFT code divides it among the atoms, and another division would give other shares.", "zero_of_the_shifts": "The blank only adds HfO₂ to HfO₂, which should shift nothing, yet its vacuum step lies 0.26 ± 0.05 V from that of the stack with no layer, for an unknown cause. So the zero of these shifts is unsure by about that much, and those from the blank were mostly more negative than the measured ones.", "threshold_shift_of_all_cells_V": {"mean": -0.544, "standard_error": 0.069, "cells": 126, "mean_from_the_stack_with_no_layer": -0.279}, "r2SCAN": {"vacuum_step_hafnia_less_silica_eV": 0.363, "slab_gap_eV": 3.061, "highest_filled_state_shares": {"O": 0.96, "Si": 0.0, "Hf": 0.04, "La": 0.0, "Mg": 0.0}, "lowest_empty_state_shares": {"O": 0.09, "Si": 0.0, "Hf": 0.02, "La": 0.89, "Mg": 0.0}, "threshold_shift_V": -1.824, "largest_force_left_eV_per_angstrom": 0.07, "dopants": {"La": {"effective_coordination_number": 5.13, "oxygen_bond_angstrom": 2.431, "share_of_its_oxygens_on_Si": 0.46, "share_of_its_oxygens_on_Hf": 0.71}, "Mg": {"effective_coordination_number": 4.35, "oxygen_bond_angstrom": 2.036, "share_of_its_oxygens_on_Si": 0.22, "share_of_its_oxygens_on_Hf": 0.89}}, "Si_O_Si_bridges": 41, "oxygens_on_one_Si": 14, "O_O_bonds": 0}, "structure_from_the_learned_potentials": {"cell_angstrom": [10.5, 10.5, 29.0], "elements": "O Si O O O O O O O O O O O Si Si Si O O Si Si O O O O Si Si O Si Si O Si O Si O O O O Si O Si Si O O O Si O O O O O Si O O O O O O O Si O Si O Si O O Si Si Si Si O O O Hf O O Hf Hf O O O O O O O O O O O O Hf O O O Hf O Hf O O O O O O Hf O Hf O O Hf Hf Hf O O Hf O O O Hf Hf O O O O Hf O Hf Hf O Hf O Hf O Hf O O Hf Hf O O O Hf O O O Hf La Mg O O O La La O O O O La La O O O Mg O La", "tags": "0110011100010000110011011111000110010011100000101001011000011110001100111112112222211121222111121121222111221121222211221121212211222112221112121111111111111111111", "positions_angstrom": [[9.02, 7.674, 5.988], [9.879, 8.4, 11.306], [3.109, 9.354, 12.569], [6.569, 7.898, 8.597], [5.704, 0.952, 7.639], [2.065, 10.394, 14.758], [2.003, 5.132, 14.585], [2.584, 1.731, 9.694], [7.184, 9.766, 6.05], [5.627, 4.313, 5.421], [6.888, 3.154, 7.306], [1.001, 2.949, 11.223], [9.786, 10.264, 5.947], [10.114, 6.482, 6.326], [3.222, 9.884, 6.268], [6.782, 3.162, 5.678], [10.189, 9.911, 11.712], [2.334, 7.815, 14.423], [4.653, 4.762, 6.687], [9.652, 3.538, 5.962], [9.585, 7.508, 12.64], [1.259, 5.21, 9.993], [3.261, 10.345, 7.82], [5.583, 5.992, 10.272], [8.94, 7.706, 14.121], [1.726, 6.747, 9.81], [2.417, 9.736, 10.063], [2.488, 6.474, 15.333], [9.175, 4.836, 8.584], [6.327, 1.685, 5.187], [5.993, 0.391, 6.115], [6.977, 10.326, 9.843], [3.676, 9.634, 11.099], [0.166, 2.249, 5.82], [3.303, 5.57, 6.263], [10.314, 4.905, 12.382], [5.41, 5.811, 7.653], [2.508, 6.942, 6.68], [5.902, 2.39, 9.719], [4.553, 6.912, 11.218], [7.662, 8.956, 9.268], [2.224, 7.022, 8.272], [3.272, 8.268, 6.187], [9.987, 6.098, 7.918], [8.67, 9.215, 6.478], [1.891, 0.118, 5.646], [8.451, 8.253, 10.479], [4.352, 3.371, 7.524], [6.725, 1.526, 11.999], [10.084, 5.055, 5.515], [0.534, 0.724, 6.35], [9.456, 4.209, 10.043], [1.067, 7.062, 5.968], [2.43, 1.419, 12.568], [9.714, 6.63, 15.109], [8.748, 9.251, 8.1], [8.274, 3.358, 5.106], [9.363, 3.619, 7.545], [5.638, 2.512, 8.112], [3.756, 3.361, 11.626], [6.122, 0.957, 10.618], [4.842, 8.474, 10.913], [0.284, 4.353, 10.958], [4.597, 10.316, 5.547], [0.81, 0.624, 7.979], [6.348, 6.304, 8.853], [2.523, 2.334, 11.237], [3.072, 9.234, 14.185], [2.168, 0.381, 8.869], [7.698, 5.417, 8.848], [0.536, 7.682, 10.381], [4.948, 6.338, 12.663], [8.923, 10.289, 17.274], [8.634, 3.781, 14.633], [9.088, 9.289, 14.514], [1.95, 0.781, 23.461], [3.503, 2.43, 18.442], [0.845, 2.845, 14.399], [3.699, 7.18, 23.893], [3.699, 9.987, 23.834], [7.198, 9.989, 23.841], [7.201, 1.93, 23.892], [3.7, 4.738, 23.839], [7.2, 8.647, 20.179], [7.498, 5.974, 19.379], [5.283, 3.49, 17.956], [8.94, 4.784, 21.885], [4.97, 0.745, 18.602], [8.949, 7.506, 22.078], [8.949, 0.784, 23.464], [5.448, 10.032, 21.88], [2.16, 3.823, 17.907], [1.658, 6.63, 16.708], [5.472, 9.717, 19.8], [8.544, 8.086, 17.906], [1.95, 6.032, 23.466], [9.383, 3.606, 17.888], [4.084, 6.445, 15.711], [8.939, 10.033, 21.879], [10.424, 6.289, 18.805], [7.198, 4.74, 23.847], [5.449, 4.784, 21.884], [5.451, 0.783, 23.465], [0.405, 9.194, 17.422], [5.621, 4.488, 19.678], [3.8, 8.822, 20.213], [3.7, 1.928, 23.891], [0.201, 3.369, 22.366], [0.473, 4.38, 18.714], [6.648, 7.053, 17.949], [1.947, 4.78, 21.883], [7.18, 3.227, 20.193], [3.702, 8.618, 22.363], [1.951, 2.254, 22.074], [5.45, 7.505, 22.08], [1.947, 10.029, 21.878], [1.595, 0.188, 16.86], [9.039, 7.427, 19.815], [0.198, 9.988, 23.831], [0.201, 7.18, 23.891], [7.042, 9.88, 16.298], [3.193, 9.424, 17.0], [0.2, 8.617, 22.361], [1.999, 0.967, 18.715], [7.2, 3.374, 22.368], [8.789, 2.301, 19.353], [7.201, 7.182, 23.894], [3.701, 3.369, 22.365], [0.04, 3.179, 20.19], [10.362, 4.596, 14.297], [0.202, 1.929, 23.89], [8.948, 6.034, 23.469], [5.452, 2.256, 22.079], [4.952, 6.197, 18.808], [4.994, 10.469, 16.661], [5.451, 6.033, 23.469], [8.95, 2.257, 22.077], [0.199, 4.738, 23.837], [5.426, 8.7, 17.995], [5.738, 6.191, 14.631], [3.945, 3.416, 20.19], [1.95, 7.503, 22.076], [0.096, 8.582, 20.275], [7.199, 8.623, 22.365], [0.203, 0.705, 13.55], [10.336, 7.348, 16.97], [5.635, 4.255, 14.212], [10.211, 0.799, 16.113], [7.804, 1.483, 17.751], [3.097, 7.57, 18.364], [6.817, 10.152, 14.031], [4.615, 9.376, 14.732], [6.736, 5.883, 16.36], [3.017, 6.768, 10.799], [9.634, 0.489, 19.125], [5.912, 3.886, 11.942], [3.119, 2.832, 14.47], [4.62, 0.443, 10.94], [3.379, 1.564, 16.499], [5.764, 1.359, 15.256], [0.862, 10.411, 19.974], [7.285, 7.48, 14.059], [7.111, 3.215, 16.245]]}, "structure_after_r2SCAN": {"cell_angstrom": [10.5, 10.5, 29.0], "elements": "O Si O O O O O O O O O O O Si Si Si O O Si Si O O O O Si Si O Si Si O Si O Si O O O O Si O Si Si O O O Si O O O O O Si O O O O O O O Si O Si O Si O O Si Si Si Si O O O Hf O O Hf Hf O O O O O O O O O O O O Hf O O O Hf O Hf O O O O O O Hf O Hf O O Hf Hf Hf O O Hf O O O Hf Hf O O O O Hf O Hf Hf O Hf O Hf O Hf O O Hf Hf O O O Hf O O O Hf La Mg O O O La La O O O O La La O O O Mg O La", "tags": "0110011100010000110011011111000110010011100000101001011000011110001100111112112222211121222111121121222111221121222211221121212211222112221112121111111111111111111", "positions_angstrom": [[9.02, 7.674, 5.988], [9.863, 8.335, 11.25], [3.08, 9.251, 12.457], [6.569, 7.898, 8.597], [5.704, 0.952, 7.639], [1.992, 10.296, 14.598], [1.988, 5.06, 14.434], [2.653, 1.732, 9.639], [7.184, 9.766, 6.05], [5.627, 4.313, 5.421], [6.888, 3.154, 7.306], [1.02, 2.892, 11.132], [9.786, 10.264, 5.947], [10.114, 6.482, 6.326], [3.222, 9.884, 6.268], [6.782, 3.162, 5.678], [10.149, 9.861, 11.595], [2.252, 7.723, 14.281], [4.653, 4.762, 6.687], [9.652, 3.538, 5.962], [9.575, 7.45, 12.575], [1.28, 5.133, 9.848], [3.261, 10.345, 7.82], [5.574, 5.962, 10.251], [8.884, 7.637, 14.034], [1.716, 6.687, 9.784], [2.377, 9.737, 10.036], [2.412, 6.398, 15.206], [9.175, 4.836, 8.584], [6.327, 1.685, 5.187], [5.993, 0.391, 6.115], [7.001, 10.313, 9.825], [3.667, 9.603, 11.026], [0.166, 2.249, 5.82], [3.303, 5.57, 6.263], [10.465, 4.948, 12.28], [5.41, 5.811, 7.653], [2.508, 6.942, 6.68], [5.911, 2.373, 9.708], [4.521, 6.883, 11.164], [7.665, 8.936, 9.263], [2.224, 7.022, 8.272], [3.272, 8.268, 6.187], [9.987, 6.098, 7.918], [8.67, 9.215, 6.478], [1.891, 0.118, 5.646], [8.428, 8.173, 10.442], [4.352, 3.371, 7.524], [6.755, 1.501, 11.957], [10.084, 5.055, 5.515], [0.534, 0.724, 6.35], [9.461, 4.184, 10.027], [1.067, 7.062, 5.968], [2.46, 1.371, 12.48], [9.64, 6.535, 14.998], [8.748, 9.251, 8.1], [8.274, 3.358, 5.106], [9.363, 3.619, 7.545], [5.638, 2.512, 8.112], [3.778, 3.35, 11.581], [6.132, 0.939, 10.588], [4.793, 8.428, 10.762], [0.336, 4.311, 10.874], [4.597, 10.316, 5.547], [0.81, 0.624, 7.979], [6.348, 6.304, 8.853], [2.562, 2.321, 11.186], [3.008, 9.135, 14.068], [2.168, 0.381, 8.869], [7.698, 5.417, 8.848], [0.517, 7.607, 10.335], [4.913, 6.374, 12.621], [8.872, 10.216, 17.055], [8.528, 3.739, 14.259], [9.037, 9.211, 14.449], [1.866, 0.714, 23.203], [3.442, 2.372, 18.235], [0.783, 2.812, 14.267], [3.615, 7.113, 23.634], [3.615, 9.92, 23.575], [7.114, 9.922, 23.583], [7.117, 1.863, 23.633], [3.616, 4.67, 23.58], [7.089, 8.545, 19.916], [7.424, 5.883, 19.188], [5.21, 3.449, 17.704], [8.855, 4.717, 21.627], [4.899, 0.706, 18.401], [8.864, 7.438, 21.819], [8.864, 0.716, 23.205], [5.364, 9.965, 21.621], [2.098, 3.716, 17.586], [1.536, 6.508, 16.556], [5.383, 9.66, 19.568], [8.488, 8.026, 17.713], [1.866, 5.965, 23.207], [9.314, 3.558, 17.568], [3.989, 6.431, 15.657], [8.854, 9.966, 21.621], [10.341, 6.187, 18.619], [7.113, 4.673, 23.588], [5.364, 4.717, 21.626], [5.366, 0.715, 23.207], [0.336, 9.137, 17.224], [5.564, 4.43, 19.444], [3.705, 8.775, 19.969], [3.615, 1.861, 23.633], [0.116, 3.301, 22.107], [0.412, 4.303, 18.398], [6.584, 7.034, 17.818], [1.863, 4.712, 21.625], [7.106, 3.142, 19.93], [3.617, 8.55, 22.104], [1.866, 2.186, 21.815], [5.366, 7.438, 21.822], [1.863, 9.961, 21.62], [1.528, 0.126, 16.684], [8.981, 7.325, 19.621], [0.113, 9.92, 23.573], [0.116, 7.113, 23.633], [6.965, 9.837, 16.118], [3.106, 9.352, 16.812], [0.116, 8.55, 22.103], [1.935, 0.918, 18.522], [7.115, 3.306, 22.11], [8.731, 2.253, 19.092], [7.117, 7.114, 23.635], [3.616, 3.302, 22.107], [-0.031, 3.147, 19.896], [10.305, 4.54, 14.168], [0.117, 1.861, 23.632], [8.864, 5.967, 23.21], [5.368, 2.188, 21.821], [4.888, 6.153, 18.627], [4.91, 10.414, 16.472], [5.366, 5.966, 23.211], [8.866, 2.19, 21.819], [0.114, 4.671, 23.578], [5.345, 8.661, 17.765], [5.649, 6.212, 14.576], [3.858, 3.375, 19.941], [1.865, 7.435, 21.817], [0.026, 8.508, 20.021], [7.115, 8.555, 22.107], [0.172, 0.689, 13.419], [10.249, 7.29, 16.823], [5.517, 4.268, 14.159], [10.162, 0.758, 15.913], [7.75, 1.438, 17.498], [3.03, 7.48, 18.167], [6.766, 10.101, 13.886], [4.559, 9.26, 14.592], [6.7, 5.858, 16.23], [2.983, 6.682, 10.788], [9.56, 0.437, 18.899], [5.965, 3.862, 11.963], [3.104, 2.831, 14.388], [4.642, 0.397, 10.912], [3.329, 1.466, 16.298], [5.696, 1.321, 15.044], [0.79, 10.351, 19.762], [7.242, 7.407, 13.928], [7.063, 3.196, 16.05]]}, "run_times": ["melt and quench of 2 cells with the learned potential PET-MAD, 64 runs (163 atoms): 2,056 to 5,463 s each on 4 vCPUs (AMD EPYC, Intel Xeon).", "r²SCAN relaxation, 126 runs (163 atoms): 130 to 1,142 s each on 16 vCPUs (AMD EPYC, Intel Xeon).", "HSE06 single point, 4 runs (163 atoms): 418 to 1,018 s each on 16 vCPUs (AMD EPYC, Intel Xeon)."]}